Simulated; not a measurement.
{"formula": "LiBaB9O15", "space_group": "R3c", "property": "orbital make-up of the electronic states", "method": {"name": "r²SCAN, with Löwdin's projections of the states", "program": "our DFT code", "known_error": "In our tests on 61 crystals, our DFT code and VASP agreed within 0.05 eV on a centre and 1 point on a share nine times in ten, but another choice of orbitals often changes a share by 10 to 60% of itself, and typically moves a centre by 0.1 eV, or by 0.3 for an early metal's d and 0.7 for a metal's p."}, "notes": ["Our DFT code projects the states on free atoms' orbitals, made orthogonal by Löwdin's method, and our own script averages over energy, so counts and shares are approximate.", "A shell's centre is the mean energy of the middle 80% of its filled states, over all its element's atoms, and its marks are the means around their 10% and 90% points. Its count includes its share of the bonds, so a formally empty shell has one too.", "What a shell has below the lowest energy that is counted, as in the 2s bands of N, O and F, is left out, so its count can be short.", "Energies are from the valence-band top, and states are counted down to −12 eV, or −17 for Ba 5p. A shell may have gaps between its marks, so its centre is a mean and needn't be a level. Weight in a distant band can pull a mark far out, and the centre too.", "The shares of the highest filled and the lowest empty state are means over any states that are degenerate with them. Those within 0.3 eV can differ, since a flatter band nearby can outweigh that state.", "The empty d shell of Ba is projected on for the shares, and not for the counts.", "The d shell of Ba is wide enough to take in part of the neighbours' states, so its weight in the filled states can be too high.", "These states are calculated without spin–orbit coupling, which would split Ba 5p.", "The remaining notes are on the crystal's structure and ground state.", "The gap in r²SCAN is typically 20 to 30% too narrow, by our tests."], "caution": "Some of these results are doubtful; see the notes after them.", "values": {"filled_shells": {"Ba 5p": {"electrons_per_atom": 6.0, "centre_eV": -9.91, "lower_mark_eV": -9.9, "upper_mark_eV": -9.2}, "B 2p": {"electrons_per_atom": 1.1, "centre_eV": -4.79, "lower_mark_eV": -7.4, "upper_mark_eV": -2.1}, "O 2p": {"electrons_per_atom": 4.9, "centre_eV": -2.92, "lower_mark_eV": -7.2, "upper_mark_eV": -0.4}}, "shares_within_0.3_eV_of_the_valence_band_top_percent": {"O 2p": 97, "B 2p": 1, "the rest": 2}, "shares_within_0.3_eV_of_the_conduction_band_bottom_percent": {"B 2p": 3, "O 2p": 2, "Ba 5d": 1, "the rest": 94}, "shares_of_the_highest_filled_state_percent": {"O 2p": 98, "the rest": 2}, "shares_of_the_lowest_empty_state_percent": {"O 2p": 1, "B 2p": 1, "the rest": 97}}, "structure": {"cell": {"a": 10.996, "c": 17.075}, "sites": [["Li", "6a", 0, 0, -0.0285], ["Ba", "6a", 0, 0, 0.2096], ["B", "18b", 0.065, 0.4639, 0.0593], ["B", "18b", 0.0983, 0.3349, 0.7869], ["B", "18b", 0.1297, 0.3985, 0.1816], ["O", "18b", 0.0023, 0.1731, 0.4544], ["O", "18b", 0.0169, 0.2681, 0.1758], ["O", "18b", 0.0788, 0.3972, 0.3977], ["O", "18b", 0.1048, 0.5535, 0.4971], ["O", "18b", 0.2259, 0.111, 0.5767]], "relaxed_in": "r²SCAN", "starting_structure": "a calculated one from the Materials Project"}, "ground_state": {"method": "r²SCAN", "program": "our DFT code", "energy_above_hull_meV_per_atom": 0, "magnetic_order": "none"}, "notes_on_the_results": {"notes": ["The highest energy at which Ba 5p holds most of the states is −9.85 eV, and the next band begins 1.15 eV above that.", "The rest of the states lies in shells that aren't named, such as most elements' outer s, or in no orbital, as between the atoms. At the conduction-band bottom it is so large that the named shells are a poor description. Most metals' empty p shells aren't projected on, so their neighbours' counts and shares take in part of that weight.", "The remaining notes are on the crystal's structure and ground state.", "The crystal's relaxation moved far from the starting structure."]}, "run_times": {"this_property": ["Our DFT code, r²SCAN single point with density of states, 2 runs (52 atoms, 3×3×3 k-mesh, 7×7×7 k-mesh for the density of states): 94 s to 1.7 min each on 16 vCPUs (AMD EPYC).", "Of these, the runs added for the analysis of the shells (methods run: r²SCAN) used 27 vCPU-minutes.", "Of these, the runs added for the analysis of the band edges (methods run: r²SCAN) used 25 vCPU-minutes.", "A calculation may also rest on runs that weren't added for it."]}}